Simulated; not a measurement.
{"series": "Zn in silicides, on a non-metal's site", "what_changes": "the host", "about": "These values are gathered from the members' own records, and the series may have further members that aren't given here. A pair of members is compared in the methods that have both. The methods disagree on it if two put it in opposite orders, each by more than any stated margin, and it's otherwise too close to tell if one is within that margin. Signs are counted likewise. A percentage is null where the mean size is within the margin. Agreement between methods doesn't show that they're right.", "quantities": [{"quantity": "the solution energy from the guest's element, with the replaced atom going to its own pure element, in eV", "methods_and_checks": [{"for": ["C49 TiSi₂ (Si site)", "TiSi (Si site)", "TiSi₂ (Si site)", "Ti₅Si₃ (Si site)", "CoSi₂ (Si site)", "NiSi (Si site)", "NiSi₂ (Si site)", "Ni₂Si (Si site)", "Ni₃Si (Si site)", "ZrSi₂ (Si site)", "NbSi₂ (Si site)", "MoSi₂ (Si site)", "Mo₃Si (Si site)", "CsCl-type RuSi (Si site)", "RhSi (Si site)", "Pd₂Si (Si site)", "TaSi₂ (Si site)", "IrSi (Si site)"], "about": "Calculated in the DFT code at 0 K, at r²SCAN's structures, which began from a learned potential's search. The other methods are single points. These solution energies haven't been checked against measurements."}, {"for": ["VSi₂ (Si site)", "CoSi (Si site)"], "about": "The other methods are single points. These solution energies haven't been checked against measurements."}], "members": [{"member": "C49 TiSi₂ (Si site)", "r²SCAN": 0.04, "PBEsol": 0.25, "RPBE": 0.12, "optB86b-vdW": 0.12}, {"member": "TiSi (Si site)", "r²SCAN": 1.11, "PBEsol": 1.26, "RPBE": 1.11, "optB86b-vdW": 1.13}, {"member": "TiSi₂ (Si site)", "r²SCAN": 1.07, "PBEsol": 1.3, "RPBE": 1.06, "optB86b-vdW": 1.08}, {"member": "Ti₅Si₃ (Si site)", "r²SCAN": 1.83, "PBEsol": 1.98, "RPBE": 1.8, "optB86b-vdW": 1.82}, {"member": "VSi₂ (Si site)"}, {"member": "CoSi (Si site)"}, {"member": "CoSi₂ (Si site)", "r²SCAN": 1.35, "PBEsol": 1.45, "RPBE": 1.21, "optB86b-vdW": 1.2}, {"member": "NiSi (Si site)", "r²SCAN": 0.46, "PBEsol": 0.72, "RPBE": 0.47, "optB86b-vdW": 0.47}, {"member": "NiSi₂ (Si site)", "r²SCAN": -0.61, "PBEsol": -0.27, "RPBE": -0.28, "optB86b-vdW": -0.37}, {"member": "Ni₂Si (Si site)", "r²SCAN": 0.81, "PBEsol": 1.0, "RPBE": 0.78, "optB86b-vdW": 0.76}, {"member": "Ni₃Si (Si site)", "r²SCAN": 1.27, "PBEsol": 1.57, "RPBE": 1.25, "optB86b-vdW": 1.29}, {"member": "ZrSi₂ (Si site)", "r²SCAN": 0.04, "PBEsol": 0.27, "RPBE": 0.17, "optB86b-vdW": 0.16}, {"member": "NbSi₂ (Si site)", "r²SCAN": 0.83, "PBEsol": 1.03, "RPBE": 0.87, "optB86b-vdW": 0.83}, {"member": "MoSi₂ (Si site)", "note": "Its own record lists a doubt.", "r²SCAN": 0.91, "PBEsol": 1.08, "RPBE": 0.94, "optB86b-vdW": 0.88}, {"member": "Mo₃Si (Si site)", "r²SCAN": 1.11, "PBEsol": 1.26, "RPBE": 1.15, "optB86b-vdW": 1.07}, {"member": "CsCl-type RuSi (Si site)", "note": "Its own record lists a doubt.", "r²SCAN": 0.06, "PBEsol": 0.46, "RPBE": 0.33, "optB86b-vdW": 0.24}, {"member": "RhSi (Si site)", "r²SCAN": 1.42, "PBEsol": 1.54, "RPBE": 1.39, "optB86b-vdW": 1.37}, {"member": "Pd₂Si (Si site)", "r²SCAN": 0.45, "PBEsol": 0.83, "RPBE": 0.44, "optB86b-vdW": 0.54}, {"member": "TaSi₂ (Si site)", "r²SCAN": 0.62, "PBEsol": 0.81, "RPBE": 0.65, "optB86b-vdW": 0.63}, {"member": "IrSi (Si site)", "r²SCAN": 1.64, "PBEsol": 1.71, "RPBE": 1.62, "optB86b-vdW": 1.6}]}, {"quantity": "the migration barrier of the guest and a vacancy as a pair, along the easiest direction, in eV", "methods_and_checks": [{"for": ["C49 TiSi₂ (Si site)", "TiSi (Si site)", "TiSi₂ (Si site)", "CoSi₂ (Si site)", "NiSi (Si site)", "NiSi₂ (Si site)", "ZrSi₂ (Si site)", "NbSi₂ (Si site)", "MoSi₂ (Si site)", "CsCl-type RuSi (Si site)", "RhSi (Si site)", "TaSi₂ (Si site)", "IrSi (Si site)"], "about": "Calculated in the DFT code at 0 K, at r²SCAN's structures, which began from a learned potential's search. The other methods are single points. In compounds, activation energies were on average 51% off the measured ones, and 9 of 10 were too high. That misses our mark for the values."}, {"for": ["VSi₂ (Si site)", "CoSi (Si site)"], "about": "The other methods are single points. In compounds, activation energies were on average 51% off the measured ones, and 9 of 10 were too high. That misses our mark for the values."}], "members": [{"member": "C49 TiSi₂ (Si site)", "r²SCAN": 0.9, "PBEsol": 0.68, "RPBE": 0.73, "optB86b-vdW": 0.67}, {"member": "TiSi (Si site)", "r²SCAN": 3.01, "PBEsol": 2.91, "RPBE": 2.74, "optB86b-vdW": 2.82}, {"member": "TiSi₂ (Si site)", "r²SCAN": 0.86, "PBEsol": 0.89, "RPBE": 0.84, "optB86b-vdW": 0.81}, {"member": "VSi₂ (Si site)"}, {"member": "CoSi (Si site)"}, {"member": "CoSi₂ (Si site)", "note": "A host atom's hop limits the path, and atoms can take wrong sites well under its top. Cycles with two host atoms on wrong sites weren't tried, so the barrier is an upper bound. Its own record lists a doubt.", "r²SCAN": 1.41, "PBEsol": 1.43, "RPBE": 1.29, "optB86b-vdW": 1.37}, {"member": "NiSi (Si site)", "r²SCAN": 1.33, "PBEsol": 1.32, "RPBE": 1.23, "optB86b-vdW": 1.32}, {"member": "NiSi₂ (Si site)", "note": "A host atom's hop limits the path, and atoms can take wrong sites well under its top. Cycles with two host atoms on wrong sites weren't tried, so the barrier is an upper bound. Its own record lists a doubt.", "r²SCAN": 1.43, "PBEsol": 1.3, "RPBE": 1.23, "optB86b-vdW": 1.22}, {"member": "ZrSi₂ (Si site)", "r²SCAN": 1.29, "PBEsol": 1.32, "RPBE": 1.22, "optB86b-vdW": 1.26}, {"member": "NbSi₂ (Si site)", "r²SCAN": 0.84, "PBEsol": 0.81, "RPBE": 0.77, "optB86b-vdW": 0.75}, {"member": "MoSi₂ (Si site)", "note": "Its own record lists a doubt.", "r²SCAN": 0.49, "PBEsol": 0.49, "RPBE": 0.48, "optB86b-vdW": 0.43}, {"member": "CsCl-type RuSi (Si site)", "note": "Its own record lists a doubt.", "r²SCAN": 1.98, "PBEsol": 1.97, "RPBE": 1.76, "optB86b-vdW": 1.79}, {"member": "RhSi (Si site)", "r²SCAN": 0.78, "PBEsol": 0.75, "RPBE": 0.74, "optB86b-vdW": 0.74}, {"member": "TaSi₂ (Si site)", "r²SCAN": 0.81, "PBEsol": 0.81, "RPBE": 0.73, "optB86b-vdW": 0.73}, {"member": "IrSi (Si site)", "r²SCAN": 1.0, "PBEsol": 0.98, "RPBE": 0.94, "optB86b-vdW": 0.97}]}, {"quantity": "the activation energy at a fixed concentration of vacancies, in eV", "methods_and_checks": [{"for": ["C49 TiSi₂ (Si site)", "TiSi (Si site)", "TiSi₂ (Si site)", "CoSi₂ (Si site)", "NiSi (Si site)", "NiSi₂ (Si site)", "ZrSi₂ (Si site)", "NbSi₂ (Si site)", "MoSi₂ (Si site)", "CsCl-type RuSi (Si site)", "RhSi (Si site)", "TaSi₂ (Si site)", "IrSi (Si site)"], "about": "Calculated in the DFT code at 0 K, at r²SCAN's structures, which began from a learned potential's search. The other methods are single points. In compounds, activation energies were on average 51% off the measured ones, and 9 of 10 were too high. That misses our mark for the values."}, {"for": ["VSi₂ (Si site)", "CoSi (Si site)"], "about": "The other methods are single points. In compounds, activation energies were on average 51% off the measured ones, and 9 of 10 were too high. That misses our mark for the values."}], "members": [{"member": "C49 TiSi₂ (Si site)", "r²SCAN": 1.05, "PBEsol": 0.82, "RPBE": 0.86, "optB86b-vdW": 0.79}, {"member": "TiSi (Si site)", "r²SCAN": 3.05, "PBEsol": 2.96, "RPBE": 2.78, "optB86b-vdW": 2.85}, {"member": "TiSi₂ (Si site)", "r²SCAN": 0.66, "PBEsol": 0.7, "RPBE": 0.64, "optB86b-vdW": 0.63}, {"member": "VSi₂ (Si site)"}, {"member": "CoSi (Si site)"}, {"member": "CoSi₂ (Si site)", "note": "A host atom's hop limits the path, and atoms can take wrong sites well under its top. Cycles with two host atoms on wrong sites weren't tried, so the barrier is an upper bound. Its own record lists a doubt.", "r²SCAN": 1.31, "PBEsol": 1.3, "RPBE": 1.18, "optB86b-vdW": 1.25}, {"member": "NiSi (Si site)", "r²SCAN": 1.47, "PBEsol": 1.43, "RPBE": 1.37, "optB86b-vdW": 1.45}, {"member": "NiSi₂ (Si site)", "note": "A host atom's hop limits the path, and atoms can take wrong sites well under its top. Cycles with two host atoms on wrong sites weren't tried, so the barrier is an upper bound. Its own record lists a doubt.", "r²SCAN": 1.56, "PBEsol": 1.46, "RPBE": 1.4, "optB86b-vdW": 1.39}, {"member": "ZrSi₂ (Si site)", "r²SCAN": 1.48, "PBEsol": 1.44, "RPBE": 1.33, "optB86b-vdW": 1.39}, {"member": "NbSi₂ (Si site)", "r²SCAN": 0.83, "PBEsol": 0.82, "RPBE": 0.76, "optB86b-vdW": 0.76}, {"member": "MoSi₂ (Si site)", "note": "Its own record lists a doubt.", "r²SCAN": 0.99, "PBEsol": 0.89, "RPBE": 0.84, "optB86b-vdW": 0.83}, {"member": "CsCl-type RuSi (Si site)", "note": "Its own record lists a doubt.", "r²SCAN": 2.28, "PBEsol": 2.21, "RPBE": 1.95, "optB86b-vdW": 1.99}, {"member": "RhSi (Si site)", "r²SCAN": 0.61, "PBEsol": 0.66, "RPBE": 0.59, "optB86b-vdW": 0.62}, {"member": "TaSi₂ (Si site)", "r²SCAN": 0.88, "PBEsol": 0.87, "RPBE": 0.8, "optB86b-vdW": 0.79}, {"member": "IrSi (Si site)", "r²SCAN": 0.77, "PBEsol": 0.84, "RPBE": 0.71, "optB86b-vdW": 0.77}]}, {"quantity": "the binding energy of the lowest pair of the guest and a vacancy, positive where they attract, in eV", "methods_and_checks": [{"for": ["C49 TiSi₂ (Si site)", "TiSi (Si site)", "TiSi₂ (Si site)", "CoSi₂ (Si site)", "NiSi (Si site)", "NiSi₂ (Si site)", "ZrSi₂ (Si site)", "NbSi₂ (Si site)", "MoSi₂ (Si site)", "CsCl-type RuSi (Si site)", "RhSi (Si site)", "TaSi₂ (Si site)", "IrSi (Si site)"], "about": "Calculated in the DFT code at 0 K, at r²SCAN's structures, which began from a learned potential's search. The other methods are single points. In compounds, activation energies were on average 51% off the measured ones, and 9 of 10 were too high. That misses our mark for the values."}, {"for": ["VSi₂ (Si site)", "CoSi (Si site)"], "about": "The other methods are single points. In compounds, activation energies were on average 51% off the measured ones, and 9 of 10 were too high. That misses our mark for the values."}], "members": [{"member": "C49 TiSi₂ (Si site)", "r²SCAN": -0.15, "PBEsol": -0.14, "RPBE": -0.12, "optB86b-vdW": -0.12}, {"member": "TiSi (Si site)", "r²SCAN": -0.04, "PBEsol": -0.04, "RPBE": -0.04, "optB86b-vdW": -0.03}, {"member": "TiSi₂ (Si site)", "r²SCAN": 0.21, "PBEsol": 0.19, "RPBE": 0.2, "optB86b-vdW": 0.18}, {"member": "VSi₂ (Si site)"}, {"member": "CoSi (Si site)"}, {"member": "CoSi₂ (Si site)", "note": "A host atom's hop limits the path, and atoms can take wrong sites well under its top. Cycles with two host atoms on wrong sites weren't tried, so the barrier is an upper bound. Its own record lists a doubt.", "r²SCAN": 0.09, "PBEsol": 0.13, "RPBE": 0.12, "optB86b-vdW": 0.11}, {"member": "NiSi (Si site)", "r²SCAN": -0.14, "PBEsol": -0.11, "RPBE": -0.14, "optB86b-vdW": -0.13}, {"member": "NiSi₂ (Si site)", "note": "A host atom's hop limits the path, and atoms can take wrong sites well under its top. Cycles with two host atoms on wrong sites weren't tried, so the barrier is an upper bound. Its own record lists a doubt.", "r²SCAN": -0.13, "PBEsol": -0.16, "RPBE": -0.17, "optB86b-vdW": -0.18}, {"member": "ZrSi₂ (Si site)", "r²SCAN": -0.19, "PBEsol": -0.12, "RPBE": -0.11, "optB86b-vdW": -0.13}, {"member": "NbSi₂ (Si site)", "r²SCAN": 0.02, "PBEsol": -0.01, "RPBE": 0.02, "optB86b-vdW": -0.01}, {"member": "MoSi₂ (Si site)", "note": "Its own record lists a doubt.", "PBEsol": -0.4, "RPBE": -0.36, "optB86b-vdW": -0.4}, {"member": "CsCl-type RuSi (Si site)", "note": "Its own record lists a doubt.", "r²SCAN": -0.3, "PBEsol": -0.24, "RPBE": -0.19, "optB86b-vdW": -0.19}, {"member": "RhSi (Si site)", "r²SCAN": 0.17, "PBEsol": 0.08, "RPBE": 0.16, "optB86b-vdW": 0.12}, {"member": "TaSi₂ (Si site)", "r²SCAN": -0.07, "PBEsol": -0.06, "RPBE": -0.07, "optB86b-vdW": -0.07}, {"member": "IrSi (Si site)", "r²SCAN": 0.23, "PBEsol": 0.13, "RPBE": 0.24, "optB86b-vdW": 0.19}]}]}